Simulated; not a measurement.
{"formula": "GeAsP", "space_group": "P2_1", "property": "second-order optical susceptibility", "method": {"name": "r²SCAN perturbation theory to third order, for the electrons at low frequency with the ions held, on the structure from r²SCAN+rVV10", "program": "The DFT code, with our own scripts for the figures over directions", "known_error": "In our tests on CdTe, ZnGeP₂, GaAs and ZnO, whose gaps in r²SCAN are under 1.5 eV, the largest entries were 1.2, 1.2, 1.35 and 3.2 times those measured with infrared light (ZnO's by Zu et al., arXiv:2304.14532), and a smaller entry was far rougher."}, "notes": ["The response has local fields but no excitons, and keeps r²SCAN's own gap, which is about 1.3 eV on its k-mesh, though a mesh can miss the band edges.", "d is half of χ⁽²⁾, in Voigt's notation with x, y and z along a, b and c. Symmetry, and Kleinman's at low frequency, gives the entries that aren't listed, and all change sign in the inverted crystal.", "A powder's d is Kurtz and Perry's root mean square over orientations, which ignores phase matching. The largest d is a size, without its sign."], "caution": "The crystal's structure or ground state is in some doubt; see the notes after the results.", "structure": {"cell": {"a": 5.103, "b": 5.104, "c": 5.177, "beta": 89.97}, "sites": [["Ge", "2a", 0.2452, 0, 0.0001], ["As", "2a", 0.4068, 0.6559, 0.2918], ["P", "2a", 0.0837, 0.3329, 0.2686]], "relaxed_in": "r²SCAN+rVV10", "starting_structure": "a calculated one from the Alexandria database"}, "values": {"powder_d_pm_per_V": 40.8, "largest_d_with_pump_and_harmonic_polarised_alike_pm_per_V": 68.2, "light_polarised_for_that_d": "at θ = 56° from z and φ = 138° from x", "d_pm_per_V": {"d14": -44.5, "d16": 21.3, "d22": -13.5, "d23": 11.6}, "refractive_indices_for_light_polarised": {"at θ = 6° from z and φ = 0° from x": 3.316, "at θ = 84° from z and φ = 180° from x": 3.549, "along b": 3.558}, "miller_ratio_pm_per_V": 0.03}, "ground_state": {"method": "r²SCAN+rVV10", "program": "dft", "energy_above_hull_meV_per_atom": 23, "magnetic_order": "none"}, "notes_on_the_results": {"notes": ["Miller's ratio is the powder's d over the cube of the mean linear susceptibility. The run bounds its own numerical error at 0.12 pm/V in an entry of d.", "The remaining notes are on the crystal's structure and ground state.", "At its size, the gap in r²SCAN+rVV10 is typically 20 to 40% too narrow, by our tests, and can be under half the real one."]}, "run_times": {"this_property": ["r²SCAN DFPT Raman tensors and χ⁽²⁾ with their ground state (6 atoms, 5×5×5 k-mesh, 9×9×9 k-mesh for the density and further k-points of its own for the field's response): 4.5 min on 16 vCPUs (Intel Xeon)."]}}